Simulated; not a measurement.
{"formula": "CuO", "space_group": "P4_2/mmc", "property": "surface energy and band edges", "of": {"face": "(2 0 1)", "terminations": ["O, with Cu at 0.35 Å beneath it as cut", "Cu, with O at 0.35 Å beneath it as cut"]}, "method": {"name": "r²SCAN on a slab", "program": "dft", "known_error": "Magnets with a gap are untested, and on ten faces of other crystals ionisation energies were on average 0.8 eV too low in r²SCAN and 0.4 eV off in HSE06, and up to 1.7 and 1.1 too low."}, "notes": ["The band edges given are the crystal's own.", "The surface stress is rough: in our test on one face of a metal, it went from 0.8 to 1.9 N/m with the mesh and the thickness.", "The moments are sizes, for each element's outermost atoms, however deep those lie. Each is within a sphere whose radius is about 0.4 of its atom's shortest bond, so a change in that bond at the face changes the value by that alone.", "The cut breaks 12.9 Cu–Cu (2.89 Å) and 12.9 Cu–O (1.94 Å) bonds per nm², for the two new faces together.", "The slab's two sides differ, so its energy and stress are their means, and any pair of numbers is in the order of the terminations.", "The slab's atoms weren't shaken in DFT, so any distortion that orders the orbitals at the face may have been missed. In our tests with a U on six faces whose ions have a choice of orbitals, shaking lowered two surface energies, by 12 and 23%.", "The slab is bare and stoichiometric. A learned potential (PET-OMat) chose its cut and starting positions, from which r²SCAN relaxed it, with its middle held. A reconstruction may have been missed.", "The remaining notes are on the crystal's structure and ground state.", "A real form can lie above another if it is made at high pressure or temperature. DFT can also misrank two forms, as r²SCAN puts rutile above anatase, and hcp Co above bcc.", "r²SCAN binds monovalent Cu in oxides too weakly against divalent Cu and the metal, by about 0.1 eV for each Cu atom in our test against measurement. So it makes Cu₂O unstable against CuO and Cu, though the real one is stable.", "r²SCAN can choose the wrong magnetic order, or give one to a crystal that really has none."], "caution": "Some of these results are doubtful; see the notes after them.", "values": {"mean_surface_energy_J_per_m2": 1.07, "ionisation_energy_eV": [5.92, 5.54], "electron_affinity_eV": [5.52, 5.14], "work_function_eV": [5.79, 5.42], "mean_tensile_surface_stress_averaged_over_directions_N_per_m": 2.0, "outer_atoms_move_out_from_slab_middle_A": [{"O": -0.09}, {"Cu": -0.5}], "moment_within_spheres_of_topmost_atoms_μB": [{"Cu": 0.1}, {"Cu": 0.13}], "their_moment_within_spheres_in_the_crystal_μB": [{"Cu": 0.58}, {"Cu": 0.58}]}, "measured": ["Measured on CuO (monoclinic, C2/c): ionisation energy 5.42 eV.", "Measured on CuO (C2/c): ionisation energy 5.34 eV (photoemission threshold).", "Measured on CuO (C2/c): ionisation energy 5.3 eV.", "Measured on CuO (C2/c): work function 5.34 eV (photoelectric threshold of semiconductor, surface possibly not fully clean).", "Measured on CuO (C2/c): work function 5.34 eV (photoemission).", "Measured on CuO (tenorite, C2/c): work function 5.3 eV."], "structure": {"cell": {"a": 2.894, "c": 5.141}, "sites": [["Cu", "2c", 0, 0.5, 0], ["O", "2e", 0, 0, 0.25]], "relaxed_in": "r²SCAN", "starting_structure": "a measured one from the Crystallography Open Database", "slab": {"atoms": 96, "thickness_A": 16.7, "surface_cell": {"a": 5.79, "b": 11.07, "gamma": 74.8}}}, "ground_state": {"method": "r²SCAN", "program": "dft", "energy_above_hull_meV_per_atom": 9, "magnetic_order": "antiferromagnetic"}, "notes_on_the_results": {"notes": ["Relaxing moves O atoms by up to 1.6 Å, so the values are of a face that has rearranged, and may no longer end as it was cut.", "The slab was started in the crystal's magnetic order, and no other was tried, but the spins of some Cu atoms near a face turned over.", "The slab has no gap. That may be because its faces have states of their own or charge passes between them, but also because its d or f electrons have filled other orbitals than in the crystal, so all its values are doubtful.", "A calculation of the band edges in HSE06 failed.", "The remaining notes are on the crystal's structure and ground state.", "Its volume ends 6% larger than in the measured structure from which it began, which is beyond the usual error.", "The crystal's relaxation began in space group C2/c with 4 atoms in the primitive cell, and ended within 0.03 Å of the higher symmetry of space group P4_2/mmc.", "The crystal lies 9 meV per atom above another structure of this formula, one from the Materials Project in space group C2/c. That structure was calculated in its measured magnetic order, which our search of orders doesn't reach.", "Without a U, the gap in r²SCAN of a compound with moments on an open d shell can be several times too narrow."]}, "run_times": {"this_property": ["The learned potential PET-OMat, first guess at the structure, which DFT may not use (8 atoms): 16 s on 4 vCPUs (AMD EPYC).", "The learned potential PET-OMat, screening and relaxations of candidate slabs, 3 runs (at most 96 atoms): from 23 s (1 face) to 2.1 min (12 faces) on 16 vCPUs (Intel Xeon), summing to 3.4 min.", "r²SCAN relaxation in a fixed cell, 5 runs (spin-polarised, cell with vacuum): from 5.9 min (40 atoms, 16 k-points, 7 steps) to 46 min (64 atoms, 28 k-points, 4 steps) on 16 vCPUs (AMD EPYC), summing to 87 min.", "r²SCAN relaxation in a fixed cell, 2 runs (spin-polarised, cell with vacuum): 1.7 h (96 atoms, 28 k-points, 6 steps) and 1.8 h (64 atoms, 8 k-points, 9 steps) on 32 vCPUs.", "r²SCAN single point, 10 runs (spin-polarised): from 32 s (8 atoms, 375 k-points) to 19 min (88 atoms, 21 k-points, cell with vacuum) on 16 vCPUs (AMD EPYC), summing to 62 min.", "r²SCAN single point, 2 runs (8 atoms, spin-polarised): 44 s (350 k-points) and 48 s (441 k-points) on 4 vCPUs (AMD EPYC).", "r²SCAN single point, 3 runs (50 k-points, spin-polarised, cell with vacuum): from 15 min (64 atoms) to 2.0 h (96 atoms) on 32 vCPUs (AMD EPYC), summing to 3.9 h.", "r²SCAN single point with band energies, 2 runs (spin-polarised, cell with vacuum): 16 min (56 atoms, 25 k-points, bands at 38 k-points) and 32 min (88 atoms, 21 k-points, bands at 26 k-points) on 16 vCPUs (AMD EPYC).", "r²SCAN single point with band energies, 2 runs (8 atoms, bands at 1 k-point, spin-polarised): 10 s (75 k-points) and 17 s (243 k-points) on 4 vCPUs (AMD EPYC).", "HSE06 single point with band energies (8 atoms, 75 k-points, bands at 6 k-points, spin-polarised): 1.7 min on 16 vCPUs (AMD EPYC).", "HSE06 single point, with its SCF unconverged, 4 runs (spin-polarised, cell with vacuum): from 6.5 min (40 atoms, 9 k-points) to 31 min (56 atoms, 8 k-points) on 16 vCPUs (AMD EPYC), summing to 73 min.", "HSE06 single point, with its SCF unconverged (64 atoms, 8 k-points, spin-polarised, cell with vacuum): 17 min on 32 vCPUs (Intel Xeon).", "r²SCAN relaxation in a fixed cell, with its SCF unconverged (64 atoms, 8 k-points, spin-polarised, cell with vacuum, 5 steps): 47 min on 16 vCPUs (AMD EPYC).", "HSE06 single point, unfinished (64 atoms, 8 k-points, spin-polarised, cell with vacuum): 6.3 h on 32 vCPUs (AMD EPYC).", "Together these used 533 vCPU-hours.", "These runs were for 3 cuts of its faces together."]}}